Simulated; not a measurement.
{"material": "amorphous SiO₂/largely crystalline HfO₂ with an oxide layer of 75% Th and 25% Mo", "family": "dipole layers between amorphous silica and largely crystalline hafnia", "design": {"dopant": "Mo", "codopant": "Th", "share": 75}, "added_cations_1e14_per_cm2": {"Mo": 1.81, "Th": 5.44}, "method": "Learned potentials made this structure. NEP89 quenched the two films, and PET-MAD relaxed them, and then, with every mass set to 25 u, melted the middle of the stack at 5000 K, held it at 3200 K for 4.5 ps, cooled it to 1400 K in 9 ps and then to 100 K, and relaxed it. r²SCAN at 500 eV (PAW, Γ point, dipole correction) then relaxed it for up to 12 steps, towards 0.12 eV/Å. Atoms tagged 0 stayed where the potentials put them, and those tagged 2 moved as one body. The undoped stacks' and crystalline oxides' values were calculated beforehand in the DFT code, with the same PAW files. A threshold shift is the vacuum step of a blank, which is the same stack with a layer of HfO₂, less this stack's.", "check_against_measurements": "This method missed its check: for six elements, differences between mean shifts were 0.32 V off, where 0.25 was allowed and predicting no change gives 0.44. That supports a large change's direction, and not its size. The other quantities are unchecked. No measured shift was compared for Mo. No measured shift was compared for Th.", "limits": "There is no silicon channel, gate metal or fixed charge, and the layer was put at the interface by hand. The potentials have no explicit long-range electrostatics. PET-MAD's energies favour large dipoles more than r²SCAN's do, so it probably exaggerates differences between layers. The slab's free faces can set its gap. The melt's height is fixed by an assumed volume for each oxide, which the added thickness mostly repeats.", "note": "This is one small glass. Its step scatters from glass to glass by 0.6 to 1.2 V, depending on the layer, so only the mean of many is a prediction. A state's shares are as the DFT code divides it among the atoms, and another division would give other shares.", "zero_of_the_shifts": "The blank only adds HfO₂ to HfO₂, which should shift nothing, yet its vacuum step lies 0.26 ± 0.05 V from that of the stack with no layer, for an unknown cause. So the zero of these shifts is unsure by about that much, and those from the blank were mostly more negative than the measured ones.", "threshold_shift_of_all_cells_V": {"mean": -0.302, "standard_error": 0.068, "cells": 125, "mean_from_the_stack_with_no_layer": -0.033}, "r2SCAN": {"vacuum_step_hafnia_less_silica_eV": -1.528, "slab_gap_eV": 2.987, "highest_filled_state_shares": {"Si": 0.01, "O": 0.93, "Hf": 0.02, "Th": 0.04, "Mo": 0.0}, "lowest_empty_state_shares": {"Si": 0.01, "O": 0.42, "Hf": 0.02, "Th": 0.01, "Mo": 0.54}, "threshold_shift_V": 0.055, "largest_force_left_eV_per_angstrom": 0.172, "dopants": {"Mo": {"effective_coordination_number": 3.85, "oxygen_bond_angstrom": 1.764, "share_of_its_oxygens_on_Si": 0.25, "share_of_its_oxygens_on_Hf": 0.5}, "Th": {"effective_coordination_number": 5.23, "oxygen_bond_angstrom": 2.313, "share_of_its_oxygens_on_Si": 0.38, "share_of_its_oxygens_on_Hf": 0.54}}, "Si_O_Si_bridges": 41, "oxygens_on_one_Si": 14, "O_O_bonds": 0}, "structure_from_the_learned_potentials": {"cell_angstrom": [10.5, 10.5, 30.0], "elements": "Si Si O O O O O Si O O Si O O O Si O O O Si O O Si Si O O O O Si O O O O Si O Si O Si O Si O O O O O Si O Si Si Si O O Si Si O O O O O O Si O O O O O Si O Si Si O Si O O O O Hf O Hf Hf Hf O O O O O O Hf Hf Hf O O O Hf Hf Hf O O O O O Hf O O O O Hf Hf O O Hf O Hf O O O Hf Hf O O O Hf Hf O O Hf O Hf Hf O Hf O Hf O O O O O O O O O O O O O Th O Mo Th Th O O O O O O O Th O Th O O Th O O O Mo O O O", "tags": "00011101010000001100100100011011000111101101111110000000010110110001011022212212211211211212211211212222111122221212121212111122212211111111222211111111111111111111111111", "positions_angstrom": [[7.484, 8.54, 6.168], [7.099, 0.85, 6.156], [1.597, 6.34, 5.825], [5.478, 0.127, 11.878], [5.421, 4.39, 12.174], [7.139, 2.542, 14.448], [4.735, 9.194, 8.834], [1.526, 7.866, 11.036], [6.748, 2.186, 5.29], [0.193, 0.507, 10.993], [2.865, 2.581, 6.293], [6.34, 3.605, 7.4], [8.898, 7.745, 6.214], [1.711, 3.65, 5.856], [1.023, 4.974, 6.467], [5.766, 0.5, 7.056], [2.796, 4.772, 12.685], [8.06, 4.492, 11.793], [5.43, 6.338, 5.931], [4.28, 2.982, 5.652], [6.623, 2.42, 10.949], [6.027, 9.98, 8.306], [9.657, 0.68, 7.986], [10.164, 2.971, 11.35], [5.428, 6.012, 7.546], [2.886, 7.628, 7.782], [1.308, 4.886, 8.069], [3.91, 6.529, 15.794], [1.615, 6.471, 10.216], [9.919, 5.189, 6.275], [6.702, 0.257, 9.535], [3.782, 2.425, 12.701], [6.574, 5.019, 8.183], [10.076, 2.051, 8.781], [5.82, 3.424, 5.859], [3.719, 3.83, 10.289], [5.819, 1.058, 10.627], [2.389, 6.628, 15.081], [3.863, 3.892, 11.918], [6.456, 7.503, 5.501], [1.879, 2.109, 10.152], [9.903, 5.097, 9.98], [7.07, 8.876, 7.716], [1.988, 9.983, 14.23], [6.657, 4.023, 11.168], [6.458, 4.8, 9.757], [9.658, 4.522, 11.485], [8.421, 3.126, 15.201], [9.731, 9.772, 10.595], [3.097, 2.569, 7.892], [2.08, 8.963, 5.696], [1.762, 10.338, 6.526], [2.645, 7.499, 6.177], [8.332, 1.097, 7.176], [2.472, 10.2, 7.97], [7.482, 9.965, 5.356], [10.321, 6.966, 8.226], [2.574, 8.859, 10.224], [4.007, 6.961, 5.488], [0.569, 5.852, 9.161], [9.684, 8.384, 13.721], [2.395, 1.121, 5.772], [9.364, 9.987, 9.045], [4.376, 1.369, 9.885], [0.201, 0.15, 6.856], [9.241, 6.435, 7.104], [7.943, 5.784, 7.796], [0.293, 1.971, 10.277], [3.154, 8.936, 8.704], [10.487, 8.385, 10.829], [3.285, 2.494, 9.476], [5.884, 4.93, 5.203], [5.614, 4.199, 22.78], [5.617, 7.699, 22.773], [8.142, 0.706, 22.974], [0.546, 7.546, 20.662], [8.139, 7.704, 22.971], [4.358, 0.699, 24.357], [5.319, 0.582, 20.682], [9.608, 4.201, 24.369], [2.888, 7.696, 22.964], [4.608, 0.568, 14.682], [4.402, 6.154, 20.498], [0.367, 0.712, 22.776], [0.423, 9.063, 16.204], [1.722, 5.864, 21.113], [4.359, 4.197, 24.363], [8.137, 6.181, 19.585], [8.001, 9.474, 19.326], [5.648, 2.451, 24.737], [4.105, 3.931, 19.343], [0.364, 4.199, 22.786], [9.608, 7.702, 24.358], [5.584, 4.359, 20.57], [0.53, 4.155, 20.599], [3.208, 2.445, 24.792], [1.278, 9.48, 21.075], [3.105, 10.406, 17.39], [0.4, 9.454, 24.72], [6.747, 9.443, 21.096], [1.776, 9.45, 23.253], [0.366, 7.698, 22.776], [2.892, 0.702, 22.967], [3.209, 9.447, 24.778], [1.515, 4.34, 18.864], [0.276, 0.899, 20.626], [10.206, 0.349, 16.474], [3.687, 1.047, 19.709], [8.458, 5.957, 24.791], [9.611, 0.703, 24.361], [5.619, 0.709, 22.778], [1.772, 2.449, 23.266], [9.399, 8.048, 19.655], [5.647, 9.45, 24.725], [4.553, 8.705, 18.745], [7.024, 5.952, 23.263], [2.802, 9.635, 19.331], [8.139, 4.202, 22.983], [8.571, 2.43, 16.674], [3.209, 5.952, 24.789], [5.361, 7.906, 20.522], [7.026, 9.454, 23.261], [1.514, 2.457, 21.177], [1.957, 7.66, 19.237], [2.965, 5.734, 19.113], [6.368, 2.428, 20.924], [4.357, 7.696, 24.353], [1.772, 5.946, 23.265], [8.461, 9.453, 24.789], [1.186, 8.22, 14.562], [0.398, 5.954, 24.737], [7.024, 2.453, 23.268], [6.843, 6.025, 21.158], [9.733, 5.756, 20.679], [4.084, 9.405, 21.064], [3.614, 6.103, 17.346], [6.903, 7.708, 19.085], [9.744, 2.768, 19.904], [9.261, 0.444, 14.591], [10.332, 6.341, 15.256], [8.46, 2.452, 24.797], [5.648, 5.951, 24.729], [0.4, 2.449, 24.74], [2.888, 4.198, 22.98], [4.931, 2.026, 16.928], [7.881, 2.23, 18.757], [8.875, 0.427, 20.353], [8.786, 6.162, 16.117], [4.986, 3.1, 14.918], [1.288, 4.507, 14.294], [7.841, 4.727, 15.534], [4.492, 8.051, 15.716], [9.867, 3.353, 14.569], [1.133, 0.442, 18.941], [7.835, 7.559, 16.103], [8.697, 10.489, 17.74], [4.79, 5.346, 15.145], [5.043, 9.967, 16.654], [0.928, 1.807, 16.676], [3.513, 0.13, 12.879], [9.144, 5.764, 17.813], [2.806, 3.393, 15.611], [2.757, 2.285, 17.795], [6.408, 0.392, 18.941], [10.481, 5.275, 12.607], [1.913, 7.938, 12.573], [8.546, 9.702, 13.522], [8.472, 9.876, 11.656], [7.09, 4.421, 19.167], [7.034, 9.277, 14.14]]}, "structure_after_r2SCAN": {"cell_angstrom": [10.5, 10.5, 30.0], "elements": "Si Si O O O O O Si O O Si O O O Si O O O Si O O Si Si O O O O Si O O O O Si O Si O Si O Si O O O O O Si O Si Si Si O O Si Si O O O O O O Si O O O O O Si O Si Si O Si O O O O Hf O Hf Hf Hf O O O O O O Hf Hf Hf O O O Hf Hf Hf O O O O O Hf O O O O Hf Hf O O Hf O Hf O O O Hf Hf O O O Hf Hf O O Hf O Hf Hf O Hf O Hf O O O O O O O O O O O O O Th O Mo Th Th O O O O O O O Th O Th O O Th O O O Mo O O O", "tags": "00011101010000001100100100011011000111101101111110000000010110110001011022212212211211211212211211212222111122221212121212111122212211111111222211111111111111111111111111", "positions_angstrom": [[7.484, 8.54, 6.168], [7.099, 0.85, 6.156], [1.597, 6.34, 5.825], [5.481, 0.19, 11.898], [5.449, 4.43, 12.165], [7.239, 2.536, 14.128], [4.735, 9.194, 8.834], [1.473, 7.891, 11.018], [6.748, 2.186, 5.29], [0.288, 0.511, 10.937], [2.865, 2.581, 6.293], [6.34, 3.605, 7.4], [8.898, 7.745, 6.214], [1.711, 3.65, 5.856], [1.023, 4.974, 6.467], [5.766, 0.5, 7.056], [2.837, 4.935, 12.568], [8.075, 4.523, 11.791], [5.43, 6.338, 5.931], [4.28, 2.982, 5.652], [6.628, 2.456, 10.91], [6.027, 9.98, 8.306], [9.657, 0.68, 7.986], [10.139, 2.96, 11.35], [5.428, 6.012, 7.546], [2.886, 7.628, 7.782], [1.308, 4.886, 8.069], [3.892, 6.569, 15.702], [1.583, 6.486, 10.219], [9.919, 5.189, 6.275], [6.682, 0.269, 9.537], [3.747, 2.543, 12.62], [6.574, 5.019, 8.183], [10.076, 2.051, 8.781], [5.82, 3.424, 5.859], [3.783, 3.9, 10.216], [5.817, 1.09, 10.624], [2.398, 6.693, 14.958], [3.877, 3.998, 11.846], [6.456, 7.503, 5.501], [1.887, 2.239, 10.17], [9.898, 5.056, 9.935], [7.07, 8.876, 7.716], [2.204, 9.935, 14.301], [6.682, 4.052, 11.157], [6.473, 4.833, 9.758], [9.665, 4.527, 11.457], [8.461, 3.211, 14.908], [9.724, 9.826, 10.619], [3.097, 2.569, 7.892], [2.08, 8.963, 5.696], [1.762, 10.338, 6.526], [2.645, 7.499, 6.177], [8.332, 1.097, 7.176], [2.472, 10.2, 7.97], [7.482, 9.965, 5.356], [10.321, 6.966, 8.226], [2.555, 8.859, 10.214], [4.007, 6.961, 5.488], [0.561, 5.849, 9.155], [9.637, 8.502, 13.766], [2.395, 1.121, 5.772], [9.335, 10.021, 9.067], [4.353, 1.393, 9.91], [0.201, 0.15, 6.856], [9.241, 6.435, 7.104], [7.943, 5.784, 7.796], [0.311, 1.999, 10.263], [3.154, 8.936, 8.704], [10.438, 8.41, 10.8], [3.299, 2.544, 9.47], [5.884, 4.93, 5.203], [5.212, 4.304, 22.495], [5.215, 7.805, 22.489], [7.74, 0.811, 22.69], [0.173, 7.65, 20.374], [7.737, 7.809, 22.686], [3.956, 0.804, 24.073], [4.95, 0.683, 20.428], [9.206, 4.307, 24.085], [2.486, 7.801, 22.68], [4.604, 0.787, 14.632], [4.033, 6.245, 20.296], [-0.035, 0.817, 22.491], [0.4, 9.188, 16.158], [1.323, 5.959, 20.823], [3.957, 4.302, 24.078], [7.781, 6.283, 19.257], [7.705, 9.598, 19.098], [5.246, 2.556, 24.452], [3.753, 4.026, 19.131], [-0.038, 4.304, 22.502], [9.206, 7.808, 24.074], [5.239, 4.474, 20.314], [0.092, 4.211, 20.247], [2.806, 2.55, 24.507], [0.946, 9.586, 20.798], [3.056, 10.664, 17.21], [-0.002, 9.559, 24.436], [6.379, 9.534, 20.838], [1.374, 9.555, 22.968], [-0.036, 7.803, 22.491], [2.49, 0.807, 22.682], [2.807, 9.552, 24.494], [1.199, 4.435, 18.592], [-0.087, 0.978, 20.334], [10.231, 0.447, 16.651], [3.271, 1.164, 19.547], [8.056, 6.062, 24.506], [9.209, 0.808, 24.076], [5.217, 0.814, 22.493], [1.37, 2.554, 22.981], [9.069, 8.11, 19.295], [5.246, 9.555, 24.44], [4.169, 8.682, 18.472], [6.622, 6.057, 22.978], [2.511, 9.707, 19.029], [7.738, 4.308, 22.698], [8.492, 2.689, 16.453], [2.808, 6.057, 24.504], [5.038, 7.982, 20.24], [6.625, 9.559, 22.977], [1.109, 2.566, 20.888], [1.591, 7.755, 18.956], [2.594, 5.864, 18.921], [5.982, 2.524, 20.632], [3.955, 7.802, 24.068], [1.37, 6.052, 22.98], [8.059, 9.558, 24.504], [1.16, 8.29, 14.542], [-0.004, 6.059, 24.452], [6.622, 2.558, 22.983], [6.494, 6.158, 20.86], [9.344, 5.855, 20.393], [3.738, 9.484, 20.757], [3.462, 6.136, 17.213], [6.567, 7.843, 18.796], [9.349, 2.794, 19.546], [9.382, 0.568, 14.597], [10.368, 6.374, 15.24], [8.058, 2.557, 24.512], [5.246, 6.056, 24.445], [-0.002, 2.554, 24.455], [2.486, 4.303, 22.696], [5.302, 2.342, 16.887], [7.339, 2.37, 18.28], [8.558, 0.424, 20.226], [8.724, 6.179, 15.913], [5.132, 3.217, 14.759], [1.334, 4.593, 14.188], [7.829, 4.826, 15.073], [4.499, 8.075, 15.619], [9.931, 3.402, 14.338], [0.639, 0.333, 18.576], [7.821, 7.607, 15.979], [8.362, 10.66, 17.507], [4.84, 5.439, 15.077], [4.985, 9.996, 16.471], [0.879, 1.988, 16.479], [3.478, 0.239, 12.818], [8.88, 5.63, 17.6], [2.94, 3.449, 15.465], [2.71, 2.49, 17.549], [6.022, 0.39, 18.679], [10.521, 5.336, 12.514], [1.807, 8.017, 12.558], [8.552, 9.881, 13.596], [8.516, 10.043, 11.709], [6.686, 4.551, 18.878], [7.031, 9.57, 14.308]]}, "run_times": ["melt and quench of 2 cells with the learned potential PET-MAD, 64 runs (170 atoms): 2,316 to 6,025 s each on 4 vCPUs (AMD EPYC, Intel Xeon).", "r²SCAN relaxation, 127 runs (170 atoms): 137 to 1,621 s each on 16 vCPUs (AMD EPYC, Intel Xeon).", "HSE06 single point, 4 runs (170 atoms): 528 to 2,302 s each on 16 vCPUs (AMD EPYC, Intel Xeon)."]}